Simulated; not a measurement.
{"formula": "Ti2CrIr5", "space_group": "Pbam", "property": "magnetocrystalline anisotropy and orbital moments", "method": {"name": "r²SCAN with spin–orbit coupling, in the projected form, by second variation, summed by tetrahedra, without the spins' canting", "program": "dft", "known_error": "On 20 ferromagnetic metals in our tests, given their measured structures and orders, it had the measured easy direction for 16 and the anisotropy constant within a factor of two for 10, but another order can reverse its sign. r²SCAN has no unique form for spins that can tilt. On 60 random magnets with small cells, in the DFT code but with smearing, older PAW data and coarser k-meshes, the spin–orbit part in its multicollinear form, which we trust less, differed from the projected form's by a median of 21%, and had the other sign for 6."}, "notes": ["The anisotropy field is 2K/M, the magnetic hardness is √(K/μ₀M²), and the bound on the energy product is for a coercivity as large as that field.", "With so heavy an element, second variation can be a third off a self-consistent result.", "The anisotropy is for 0 K, and includes the dipolar energy. We haven't tested the orbital moments against measurements.", "An element's sites are numbered as they come in the structure.", "The remaining notes are on the crystal's structure and ground state.", "r²SCAN puts the magnetic metals Cr, Fe and Co too low in energy beside many of their compounds, so one that has been made can seem unstable, most of all where that element is among its competing phases.", "r²SCAN can give a metal moments that are too large, or that the real one lacks, and can choose the wrong order."], "caution": "The crystal's structure or ground state is in some doubt; see the notes after the results.", "values": {"anisotropy_constant_MJ_per_m3": 0.19, "anisotropy_energy_meV_per_magnetic_atom": 0.13, "easy_axis": "a", "hard_axis": "c", "direction_is_clear_of_the_k_point_error": true, "anisotropy_field_T": 1.5, "magnetic_hardness_parameter": 1.6, "bound_on_the_energy_product_kJ_per_m3": 18, "spin_magnetisation_T": 0.3, "orbital_moments_μB": {"spins along a": {"Ti": 0.005, "Cr": 0.081, "Ir1": 0.012, "Ir2": 0.03}, "spins along b": {"Ti": 0.004, "Cr": 0.061, "Ir1": 0.031, "Ir2": 0.025}}}, "structure": {"cell": {"a": 5.408, "b": 10.798, "c": 3.915}, "sites": [["Ti", "4g", 0.2163, 0.3664, 0], ["Cr", "2b", 0, 0, 0.5], ["Ir", "2d", 0, 0.5, 0.5], ["Ir", "4g", 0.2247, 0.1189, 0], ["Ir", "4h", 0.0271, 0.751, 0.5]], "relaxed_in": "r²SCAN", "starting_structure": "a calculated one from the Alexandria database"}, "ground_state": {"method": "r²SCAN", "program": "dft", "energy_above_hull_meV_per_atom": 3, "magnetic_order": "ferromagnetic", "kind_of_order_is_decided_in_this_method": false}, "notes_on_the_results": {"notes": ["Spin–orbit coupling is added to the collinear state by second variation. In r²SCAN the spin moments within atomic spheres are Ti 0.06, Cr 2.77, Ir1 −0.08, Ir2 −0.07 μB.", "The easiest direction is a. Spins along b cost 0.132 meV per magnetic atom more, and along c, the hardest, 2.493. The barrier between the first two is K = 0.185 MJ/m³, to within about 0.083 from the k-points and how they are summed.", "In meV per magnetic atom, the energy along b less that along a is made of +0.087 from spin–orbit coupling in second variation with smearing, +0.044 from removing the smearing and +0.001 from the dipolar fields between the atoms (without a sample's shape). Half the change in each element's spin–orbit energy is Ti +0.002, Cr +0.038, Ir +0.194. That splits what two elements cause together equally between them, and would add up to the first part if second order were exact. Here the shares add up to +0.234, which is far from it, so they are at best a rough guide to which element causes the anisotropy.", "Orbital moments are means over a site's atoms, projected on orthogonalised (Löwdin) atomic orbitals, in second variation, and positive where parallel to the atom's spin.", "The dipolar part is summed over the spin density of the run without spin–orbit coupling. It leaves out each atom's field on itself, taking an atom to be all the points that lie nearest to it. With touching spheres as the atoms, it would be +0.002 meV per magnetic atom, in place of +0.001.", "In its projected form, r²SCAN sees the spin density only along the direction that is being tested, so a tilt of the spins away from that direction has no exchange field. Symmetry lets the spins cant when they lie along some of these directions. The projected form leaves out the energy of that canting, which can exceed the whole anisotropy, and reverse its sign.", "The finest k-mesh has 5,832 points. The directions' energies are summed on it by tetrahedra, which have no smearing but converge more slowly with the k-mesh. The density, the spin and orbital moments and the elements' shares have a Gaussian smearing of 0.1 eV. The PAW data and the cutoff, of 627 eV, are the defaults of the DFT code.", "The remaining notes are on the crystal's structure and ground state.", "The magnetic order is undecided, since the lowest states are too close to rank with confidence."]}, "run_times": {"this_property": ["r²SCAN single point (16 atoms, 216 k-points, spin-polarised): 82 s on 8 vCPUs (Intel Xeon).", "NumPy and SciPy, dipolar sum over the spin density: 16 s on 8 vCPUs (Intel Xeon).", "r²SCAN single point with force-theorem magnetic anisotropy, continued from the converged state, 2 runs (16 atoms, 216 k-points, spin-polarised): 14 min (1,728-point k-mesh for the non-self-consistent bands) and 32 min (5,832-point k-mesh for the non-self-consistent bands) on 8 vCPUs (Intel Xeon).", "Together these used 6.4 vCPU-hours."]}}